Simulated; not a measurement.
{"formula": "ZrO2", "space_group": "P2_1/c", "property": "point defect", "of": {"defect": "Bi on Zr's site"}, "method": {"name": "HSE06 supercell at one k-point, with the atoms relaxed from where r²SCAN left them after a search in PBEsol, and corrected for its size, with r²SCAN's changes of energy in a larger supercell of 144 atoms", "program": "VASP 6.6.1, with our DFT code for the band gap and the permittivities, and pydefect 0.10.1 for the correction", "known_error": "This sort of defect wasn't checked systematically, but donors' levels deeper than 0.1 eV were 0.3 eV from measured ones on average, and anion vacancies' 0.5 eV; those tests had no larger supercell and no relaxation in the hybrid. This method failed a later check on impurities of many sorts, though it would have passed without the cases in Ge. It missed 11 of 52 measured levels, and we allowed at most a fifth. With each missed one put at a band edge, it was off by 17% of the gap on average, and a guess of mid-gap by 24%. That leaves out 54 more, which it hadn't settled or hadn't been run for. Of the 33 in hosts other than Ge it missed 2, and was off by 9%, against that guess's 24%."}, "notes": ["Charges from +1 to −1 were calculated, in a supercell of 72 atoms whose images lie 9.6 Å apart. There, at one mean-value k-point, away from Γ, VASP relaxed 21 defect structures with PBEsol, and then, with r²SCAN, the best at each charge that the defect held. A relaxation stops, often at its first step in the second functional, once it is predicted to gain under 4 meV more in the first or 8 meV in the second, and that gain is counted. One that runs out of steps may have up to 50 meV left. The size correction (after Kumagai and Oba) uses a static permittivity of 17 to 23 by axis.", "Spin–orbit coupling is left out, and could move a level in the 6p shell of Bi by half an eV or more, though hardly one in its 6s shell.", "Only the nearest neighbours are listed, so longer bonds may be left out.", "The remaining notes are on the crystal's structure and ground state.", "The gap in r²SCAN is typically 20 to 30% too narrow, by our tests."], "caution": "Some of these results are doubtful; see the notes after them.", "values": {"host_band_gap_eV": 5.26, "stable_charges": [1, -1], "further_charges_may_be_stable": true, "transition_levels": [{"charges": "+1/-1", "above_valence_band_eV": 1.9, "below_conduction_band_eV": 3.36}]}, "structure": {"cell": {"a": 5.154, "b": 5.225, "c": 5.332, "beta": 99.41}, "sites": [["Zr", "4e", 0.2239, 0.0422, 0.2903], ["O", "4e", 0.0503, 0.7427, 0.5222], ["O", "4e", 0.4313, 0.1674, 0.6551]], "relaxed_in": "r²SCAN", "starting_structure": "a measured one from the Crystallography Open Database"}, "ground_state": {"method": "r²SCAN", "program": "our DFT code", "energy_above_hull_meV_per_atom": 0, "magnetic_order": "none"}, "notes_on_the_results": {"notes": ["VASP then relaxed the perfect cell and four of the defect's structures in HSE06, on the same lattice. The perfect cell's atoms moved by up to 0.01 Å, which gained 0.03 eV, and the defect's structures were given the same moves beforehand. The valence-band top is the perfect cell's highest level, moved by r²SCAN's step from its k-point to the true top. The gap of 5.26 eV is HSE06's by our DFT code on r²SCAN's structure, plus the 0.05 eV by which relaxing widened it at the cell's k-point.", "With r²SCAN, VASP also relaxed the states that are stable or nearly so in a larger supercell, of 144 atoms whose images lie 12.5 Å apart, and corrected them likewise. That changed their energies by +0.02 eV at +1, −0.02 eV at 0 and −0.05 eV at −1. HSE06 wasn't run in that cell, and its energies at those charges are given the same changes.", "As the Fermi level rises through the gap, the defect's charge goes from +1 to −1. (+1/−1) lies 1.90 eV above the valence-band top and 3.36 eV below the conduction-band bottom. It takes more than one electron at once, but there the charge 0 lies 0.10 eV higher, so near that a negative U isn't shown.", "Counting from the valence-band top, the study from r²SCAN's energies, in HSE06's gap of 5.21 eV on r²SCAN's structure, has (+1/−1) at 1.97 eV.", "At a charge of +1, it has 7 O at 2.08 to 2.31 Å, where Zr had 7 O at 2.05 to 2.27 Å. At a charge of −1, it has 7 O at 2.18 to 2.48 Å, where Zr had 7 O at 2.05 to 2.27 Å.", "The defect's own relaxation in HSE06 gained 0.01 eV at +1, 0.01 eV at 0 and 0.01 eV at −1.", "The following capture's numbers are only for information, and aren't settled, since one of its two states isn't counted as stable. At a charge of +1 the defect can capture an electron from the conduction-band bottom, which frees 3.26 eV. The atoms then move, by 1.4 amu^½ Å in mass-weighted distance, and give 1.08 eV to phonons, so the emission peaks at 2.18 eV. Of that relaxation, 0.31 eV is the correction for the cell's size, mostly for the ions' polarisation beyond it. The motion and its forces are only those within the cell. By the forces that set off that motion, the phonons' mean energy is 79 meV, and so the Huang–Rhys factor is 14. That makes the band 0.69 eV wide at half its height in the cold, and 0.72 eV at 300 K. The two states' parabolas cross 1.1 eV up, which is the classical barrier to capture without light. Any error in HSE06's gap passes into these energies. This capture is at the level (+1/0), 2.00 eV above the valence-band top and 3.26 eV below the conduction-band bottom. That isn't among the levels above, since the state at a charge of 0 misses being stable by 0.10 eV where it comes nearest. In that state, with one unpaired electron and 67% of the atoms' spin on one Bi and four O, it has 7 O at 2.14 to 2.41 Å, where Zr had 7 O at 2.05 to 2.27 Å.", "HSE06 often makes so wide a gap too narrow, by a few tenths of an eV or, in the widest, by over 2 eV, so levels may lie further from one edge or both than is given, and one just inside the true gap may be missed.", "The functionals r²SCAN, HSE06 and DD-RSH-CAM agree that this defect can turn positive (a donor level) or negative (an acceptor level), and that it is stable at a charge of +1 and −1. A level counts here however deep it is, and needn't dope the crystal. Further charges may be stable in r²SCAN and HSE06. The one level that can be compared is (+1/−1): r²SCAN, HSE06 and DD-RSH-CAM put it 38%, 36% and 39% of the way up their gaps, and differ by 3% of the gap. These results aren't independent: each hybrid starts from r²SCAN's structures and spins and tries no other charge, and r²SCAN takes HSE06's band edges.", "Across a series of dopants on Zr's site in this crystal, r²SCAN, HSE06 and DD-RSH-CAM mostly agree on the trend of the levels that all three give as values. Among 13 dopants, 30 pairs of those levels have the same charges and lie at least 5% of the gap apart in some functional, and all three put 29 of these pairs in the same order. That leaves out any level that one of them doesn't settle, on which they may agree less. On whether a dopant can turn positive, negative, both or neither anywhere in the gap, they agree for 10 of the 10 whose stable charges all three give."]}, "run_times": {"this_property": ["Our DFT code, r²SCAN single point (12 atoms, 72 k-points): 8 s on 4 vCPUs (AMD EPYC).", "Our DFT code, HSE06 single point with band energies (12 atoms, 40 k-points, bands at 5 k-points): 29 s on 16 vCPUs (AMD EPYC).", "Our DFT code, r²SCAN single point with band energies (12 atoms, 126 k-points, bands at 4 k-points): 7 s on 4 vCPUs (AMD EPYC).", "Our DFT code, r²SCAN DFPT Γ-point phonons, permittivity and Born charges with their ground state (12 atoms, 72 k-points, further k-points of its own for the field's response): 28 s on 16 vCPUs (Intel Xeon).", "pydefect, finite-size charge corrections, 34 runs: 2 to 4 s each on 4 vCPUs (AMD EPYC), summing to 1.7 min.", "Its runs, timed or not, include those on the perfect crystal, and the semilocal search for the defect's structures."]}}